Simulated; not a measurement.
{"formula": "BaPt2Ge", "space_group": "Pmmn", "property": "plasma frequency and Fermi velocity", "method": {"name": "r²SCAN", "program": "The DFT code and BoltzTraP2 26.3.1", "known_error": "In our tests on 28 metals, its plasma frequencies missed the measured ones by 13% in the median and were mostly too high, most of all in the magnets Fe and FeSn, at 1.7 and 2.6 times the measured."}, "notes": ["BoltzTraP2 interpolated the bands from 3410 irreducible k-points. The sums over the Fermi surface are at 300 K, without spin–orbit coupling. The plasma frequency is Drude's, unscreened. All electrons are taken to have one mean free path λ, which isn't calculated. Correlations that make electrons heavier are left out."], "values": {"plasma_frequency_eV": 3.83, "rms_fermi_velocity_1e5_m_per_s": 6.24, "resistivity_times_mean_free_path_1e-16_ohm_m2": 22.6, "lowest_plasma_frequency_eV": 1.46, "highest_plasma_frequency_eV": 4.8, "resistivity_times_mean_free_path_along_best_axis_1e-16_ohm_m2": 15.0, "resistivity_times_mean_free_path_along_worst_axis_1e-16_ohm_m2": 90.7}, "structure": {"origin_choice": 2, "cell": {"a": 4.393, "b": 7.028, "c": 6.158}, "sites": [["Ba", "2a", 0.25, 0.25, 0.1264], ["Pt", "4e", 0.25, 0.0563, 0.6176], ["Ge", "2b", 0.25, 0.75, 0.391]], "relaxed_in": "r²SCAN", "starting_structure": "a calculated one from the Alexandria database"}, "ground_state": {"method": "r²SCAN", "program": "dft", "energy_above_hull_meV_per_atom": 70, "magnetic_order": "none"}, "notes_on_the_results": {"notes": ["The plasma frequency is 4.80 eV along b, 4.32 along a and 1.46 along c, with a root mean square of 3.83. On their own k-mesh, these sums have 0.34 states per eV and atom at the Fermi level.", "The resistivity times λ is 15.0 × 10⁻¹⁶ Ω m² along b, 18.1 along a and 90.7 along c, with a harmonic mean of 22.6.", "The remaining notes are on the crystal's structure and ground state.", "Another structure of this formula, one from OQMD in space group Pnma, lies 60 meV per atom below the crystal."]}, "run_times": {"this_property": ["r²SCAN single point with band energies (8 atoms, 240 k-points, bands at 81 k-points): 30 s on 4 vCPUs (Intel Xeon).", "r²SCAN single point with band energies, 10 runs (8 atoms, 240 k-points): from 7 s (bands at 192 k-points) to 46 s (bands at 1,136 k-points) on 16 vCPUs, summing to 3.4 min.", "BoltzTraP2, band interpolation and Boltzmann transport, 4 runs (8 atoms, 4 bands): from 5 s (81 irreducible k-points) to 14 s (1,232 irreducible k-points) on 4 vCPUs (AMD EPYC), summing to 33 s.", "BoltzTraP2, band interpolation and Boltzmann transport (8 atoms, 4 bands, 3,410 irreducible k-points): 62 s on 32 vCPUs (AMD EPYC).", "Together these used 91 vCPU-minutes."]}}